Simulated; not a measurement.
{"formula": "CaAu8In3", "space_group": "R3m", "property": "plasma frequency and Fermi velocity", "method": {"name": "r²SCAN", "program": "The DFT code and BoltzTraP2 26.3.1", "known_error": "In our tests on 28 metals, its plasma frequencies missed the measured ones by 13% in the median and were mostly too high, most of all in the magnets Fe and FeSn, at 1.7 and 2.6 times the measured."}, "notes": ["BoltzTraP2 interpolated the bands from 1794 irreducible k-points. The sums over the Fermi surface are at 300 K, without spin–orbit coupling. The plasma frequency is Drude's, unscreened. All electrons are taken to have one mean free path λ, which isn't calculated. Correlations that make electrons heavier are left out."], "values": {"plasma_frequency_eV": 4.54, "rms_fermi_velocity_1e5_m_per_s": 5.33, "resistivity_times_mean_free_path_1e-16_ohm_m2": 14.8, "lowest_plasma_frequency_eV": 4.46, "highest_plasma_frequency_eV": 4.59, "resistivity_times_mean_free_path_along_best_axis_1e-16_ohm_m2": 14.3, "resistivity_times_mean_free_path_along_worst_axis_1e-16_ohm_m2": 15.9}, "structure": {"cell": {"a": 5.539, "c": 27.752}, "sites": [["Ca", "3a", 0, 0, 0], ["Au", "3a", 0, 0, 0.1879], ["Au", "3a", 0, 0, 0.6875], ["Au", "9b", 0.1657, 0.8343, 0.2724], ["Au", "9b", 0.1672, 0.8328, 0.7702], ["In", "3a", 0, 0, 0.3864], ["In", "3a", 0, 0, 0.5066], ["In", "3a", 0, 0, 0.8714]], "relaxed_in": "r²SCAN", "starting_structure": "a calculated one from the Alexandria database"}, "ground_state": {"method": "r²SCAN", "program": "dft", "energy_above_hull_meV_per_atom": 115, "magnetic_order": "none"}, "notes_on_the_results": {"notes": ["The plasma frequency is 4.59 eV in the ab plane and 4.46 along c, with a root mean square of 4.54. On their own k-mesh, these sums have 0.57 states per eV and atom at the Fermi level.", "The resistivity times λ is 14.3 × 10⁻¹⁶ Ω m² in the ab plane and 15.9 along c, with a harmonic mean of 14.8."]}, "run_times": {"this_property": ["r²SCAN single point with band energies (12 atoms, 196 k-points, bands at 42 k-points): 54 s on 4 vCPUs (Intel Xeon).", "r²SCAN single point with band energies, 9 runs (12 atoms, 196 k-points): from 26 s (bands at 98 k-points) to 2.5 min (bands at 663 k-points) on 16 vCPUs (Intel Xeon), summing to 12 min.", "BoltzTraP2, band interpolation and Boltzmann transport, 5 runs (12 atoms, 5 bands): from 6 s (42 irreducible k-points) to 22 s (1,794 irreducible k-points) on 4 vCPUs (Intel Xeon), summing to 54 s.", "Together these used 3.3 vCPU-hours."]}}